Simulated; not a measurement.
{"material": "amorphous Hf₇₃Sr₁₈La₉ oxide", "family": "amorphous high-κ oxides", "design": {"base": "Hf", "second": "La", "second_percent": 9, "third": "Sr", "third_percent": 18, "fourth": null, "fourth_percent": 0, "nitrogen": 0}, "nominal_atomic_percent": {"Hf": 26.31, "La": 3.24, "O": 63.96, "Sr": 6.49}, "method": "One cell of this glass, which learned potentials quenched from the melt and DFT then relaxed. One cell's values scatter about the glass's. Springs kept the hot anions from pairing. So fast a quench leaves more disorder than a real glass has, and the composition may really crystallise or unmix. VASP then calculated the cells in r²SCAN+rVV10 at one k-point, without spin. A cell counts as relaxed if no force is over 0.15 eV/Å. A learned potential proposes how the ions follow a strain or a field, and directions in which it slides are pinned. That can leave one cell's modulus a fifth too high. The moduli are Voigt's averages, an upper bound. Neighbours are counted within 1.32 times the cation's usual distance to its three nearest anions, and their means are over the cations. The mean bond length averages each kind of bond's median. The formation energy is from the elements' crystals and molecules, whose runs had their own cutoff and k-meshes, with no correction. The electrons' responses are plain r²SCAN's. The spectrum is of independent electrons on a finer mesh, with the empty bands raised by HSE06's shift. Tauc's line is fitted where α is 30,000 to 200,000 per cm, and no gap is given where it ends well below the cells' lowest transitions. The index is at 633 nm, from ε∞ in a finite field, with that spectrum's dispersion.", "check_against_measurements": {"summary": "Against measurements on dense films and bulk glasses of oxides and oxynitrides, this method's mean error, and its root-mean-square error in a change, were: density 1% low and 5% (45 cases); Young's modulus 18% low and 21% (29 cases); index 1% high and 3% (34 cases); dielectric constant κ 3% low and 37% (76 cases); Tauc gap 13% low and 23% (31 cases, and 1 with no value). Over amorphous materials of all sorts, they were 1% high and 2% for 50 bond lengths, and 1% high and 13% for 53 coordination numbers. No formation energy or thermal conductivity was compared.", "properties": {"density": {"bar": "met", "least_change_taken_as_resolved": "12%"}, "Young's modulus": {"bar": "missed, with an error in a change of 21% (23% among films), against a bar of 11% and 64% for predicting no change", "least_change_taken_as_resolved": "26%"}, "refractive index": {"bar": "missed, with an error in a change of 4.1% among films, against a bar of 3.5% and 19% for predicting no change", "least_change_taken_as_resolved": "7%"}, "dielectric constant κ": {"bar": "missed, with an error in a change of 37% (45% among films), against a bar of 15% and 90% for predicting no change", "least_change_taken_as_resolved": "57%"}, "Tauc gap": {"bar": "missed, with an error in a change of 23%, against a bar of 9% and 39% for predicting no change", "least_change_taken_as_resolved": "26%"}, "mean bond length": {"bar": "missed, with an error in a change of 2.7% among films, against a bar of 2% and 22% for predicting no change", "least_change_taken_as_resolved": "4%"}, "mean coordination number": {"bar": "missed, with an error in a change of 13% (15% among films), against a bar of 10% and 69% for predicting no change", "least_change_taken_as_resolved": "17%"}}}, "atoms_in_the_cell": {"Hf": 27, "La": 2, "O": 64, "Sr": 7}, "density_g_per_cm3": 8.101, "youngs_modulus_gpa": 113.71, "mean_coordination": 6.306, "mean_bond_length_angstrom": 2.237, "formation_energy_ev_per_atom": -3.67, "static_dielectric_constant": 17.745, "refractive_index": 1.998, "tauc_gap_ev": 5.572, "bulk_modulus_gpa": 111.177, "shear_modulus_gpa": 42.763, "electronic_dielectric_constant": 3.881, "hse06_gap_between_levels_at_gamma_ev": 5.294, "failures": [], "structure_from_the_learned_potential": {"cubic_cell_side_angstrom": 11.166, "positions_angstrom": {"Hf": [[3.287, 4.482, 5.679], [9.13, 7.171, 9.782], [7.479, 2.329, 1.342], [3.116, 0.739, 5.122], [0.373, 9.356, 9.907], [2.379, 0.082, 8.073], [3.538, 7.843, 9.408], [8.292, 6.058, 1.333], [3.204, 10.392, 0.153], [8.593, 0.184, 4.269], [4.195, 2.32, 1.731], [9.741, 3.497, 3.171], [1.995, 9.195, 3.029], [1.356, 5.586, 8.606], [1.628, 3.407, 2.875], [9.564, 9.153, 2.12], [3.135, 8.234, 6.292], [8.481, 10.703, 10.241], [9.962, 3.461, 10.47], [7.492, 7.805, 3.993], [1.859, 2.266, 10.261], [6.433, 8.415, 0.503], [9.267, 5.546, 6.498], [7.544, 2.805, 8.499], [4.263, 2.838, 8.202], [11.127, 0.929, 1.332], [5.582, 10.316, 3.163]], "La": [[0.428, 6.483, 4.283], [6.45, 2.707, 5.194]], "O": [[6.612, 0.062, 4.738], [9.693, 5.527, 11.066], [6.602, 6.931, 2.161], [2.025, 8.623, 10.843], [9.517, 0.62, 5.847], [0.95, 9.806, 8.088], [4.105, 0.97, 8.664], [0.181, 8.401, 2.506], [0.777, 4.143, 10.03], [7.256, 6.555, 10.777], [8.769, 8.226, 0.481], [3.095, 2.024, 3.507], [3.521, 3.329, 10.023], [2.645, 7.486, 2.482], [7.947, 0.775, 8.858], [0.129, 4.771, 2.443], [3.587, 10.428, 3.767], [9.141, 7.104, 2.838], [5.672, 1.181, 2.506], [5.616, 8.504, 4.253], [1.547, 2.29, 1.157], [3.267, 4.275, 2.017], [1.758, 2.023, 8.244], [8.411, 6.411, 8.147], [4.813, 9.673, 1.291], [7.8, 3.932, 6.713], [2.11, 7.403, 7.761], [3.607, 10.351, 6.542], [5.835, 4.036, 8.725], [1.465, 0.617, 6.045], [10.385, 10.321, 0.265], [4.669, 7.897, 7.654], [10.259, 7.166, 5.822], [5.757, 3.387, 1.175], [1.595, 4.236, 4.734], [6.11, 1.913, 7.297], [3.702, 1.132, 0.265], [9.66, 2.536, 1.262], [6.883, 9.543, 10.074], [1.565, 8.759, 4.978], [7.87, 3.152, 10.588], [0.055, 7.2, 9.672], [9.912, 4.42, 4.898], [3.756, 9.852, 9.41], [5.151, 4.628, 5.027], [11.13, 5.061, 7.303], [2.775, 6.081, 10.022], [7.815, 0.532, 0.634], [9.539, 3.188, 8.569], [3.198, 6.507, 5.289], [8.1, 4.328, 2.231], [0.069, 2.114, 3.3], [4.859, 7.526, 10.83], [8.197, 2.082, 3.485], [1.69, 10.68, 1.643], [7.311, 9.476, 2.309], [9.943, 11.063, 2.705], [3.023, 4.619, 7.612], [3.832, 2.441, 6.087], [9.566, 9.162, 9.166], [7.64, 6.469, 5.392], [8.89, 9.288, 4.323], [10.94, 1.682, 10.54], [1.663, 0.064, 10.107]], "Sr": [[10.559, 9.521, 6.323], [4.526, 6.258, 3.156], [1.229, 6.36, 0.701], [11.027, 2.499, 6.616], [6.129, 5.993, 7.179], [5.803, 10.605, 7.957], [5.044, 5.052, 10.783]]}}, "structure_relaxed_by_dft": {"cubic_cell_side_angstrom": 11.134, "positions_angstrom": {"Hf": [[3.256, 4.46, 5.679], [9.096, 7.156, 9.756], [7.432, 2.311, 1.364], [3.117, 0.743, 5.109], [0.381, 9.331, 9.881], [2.389, 0.074, 8.05], [3.528, 7.814, 9.357], [8.264, 6.04, 1.325], [3.202, 10.345, 0.146], [8.564, 0.186, 4.27], [4.164, 2.329, 1.683], [9.715, 3.489, 3.154], [1.983, 9.171, 3.02], [1.32, 5.607, 8.6], [1.626, 3.392, 2.867], [9.527, 9.124, 2.116], [3.152, 8.209, 6.248], [8.475, 10.682, 10.206], [9.911, 3.454, 10.458], [7.459, 7.776, 3.983], [1.824, 2.271, 10.226], [6.413, 8.401, 0.499], [9.239, 5.527, 6.491], [7.523, 2.809, 8.475], [4.234, 2.837, 8.204], [11.096, 0.914, 1.34], [5.557, 10.294, 3.147]], "La": [[0.43, 6.452, 4.289], [6.404, 2.695, 5.18]], "O": [[6.569, 0.081, 4.724], [9.663, 5.51, 11.032], [6.575, 6.915, 2.145], [2.021, 8.578, 10.802], [9.479, 0.634, 5.853], [0.962, 9.767, 8.064], [4.107, 0.956, 8.646], [0.176, 8.367, 2.518], [0.763, 4.129, 10.012], [7.237, 6.539, 10.73], [8.733, 8.196, 0.477], [3.129, 2.044, 3.496], [3.525, 3.299, 10.055], [2.66, 7.474, 2.475], [7.952, 0.784, 8.823], [0.125, 4.752, 2.43], [3.571, 10.411, 3.741], [9.105, 7.086, 2.833], [5.665, 1.182, 2.455], [5.578, 8.485, 4.26], [1.59, 2.249, 1.16], [3.218, 4.302, 1.989], [1.799, 2.039, 8.209], [8.371, 6.39, 8.13], [4.803, 9.632, 1.287], [7.771, 3.922, 6.689], [2.12, 7.383, 7.723], [3.612, 10.326, 6.507], [5.816, 4.041, 8.709], [1.458, 0.608, 6.023], [10.357, 10.282, 0.277], [4.675, 7.882, 7.608], [10.218, 7.158, 5.818], [5.733, 3.415, 1.2], [1.564, 4.181, 4.739], [6.083, 1.91, 7.293], [3.748, 1.081, 0.25], [9.625, 2.522, 1.263], [6.874, 9.522, 10.037], [1.563, 8.75, 4.971], [7.828, 3.128, 10.561], [0.066, 7.151, 9.621], [9.87, 4.424, 4.877], [3.729, 9.819, 9.359], [5.12, 4.618, 5.018], [11.125, 5.047, 7.244], [2.775, 6.048, 9.989], [7.821, 0.515, 0.647], [9.518, 3.222, 8.541], [3.137, 6.473, 5.251], [8.076, 4.308, 2.216], [0.071, 2.094, 3.281], [4.846, 7.519, 10.787], [8.165, 2.075, 3.478], [1.678, 10.649, 1.63], [7.287, 9.44, 2.311], [9.91, 11.028, 2.715], [3.022, 4.61, 7.612], [3.818, 2.434, 6.079], [9.551, 9.133, 9.14], [7.617, 6.45, 5.386], [8.842, 9.263, 4.329], [10.894, 1.668, 10.513], [1.652, 0.065, 10.076]], "Sr": [[10.566, 9.505, 6.289], [4.519, 6.201, 3.134], [1.258, 6.321, 0.718], [11.01, 2.512, 6.581], [6.105, 5.963, 7.164], [5.806, 10.574, 7.92], [5.032, 5.056, 10.76]]}}, "run_times": ["melt and quench on the learned potential PET-MAD-S 1.6 (with VASP's single points, to correct its pressure), 6 runs (100 to 102 atoms): 7,534 to 17,167 s each on 4 vCPUs (AMD EPYC, Intel Xeon).", "r²SCAN+rVV10 relaxation in VASP, 6 runs (100 to 102 atoms): 457 to 2,252 s each on 16 vCPUs (AMD EPYC).", "r²SCAN response to a field in VASP, 4 runs (100 to 102 atoms): 1,398 to 3,715 s each on 16 vCPUs (AMD EPYC, Intel Xeon).", "r²SCAN+rVV10 force constants in VASP, 4 runs (100 to 102 atoms): 951 to 1,701 s each on 16 vCPUs (AMD EPYC).", "r²SCAN+rVV10 elastic constants in VASP, 6 runs (100 to 102 atoms): 1,255 to 2,387 s each on 16 vCPUs (AMD EPYC, Intel Xeon).", "HSE06 levels in VASP, 4 runs (100 to 102 atoms): 287 to 465 s each on 16 vCPUs (AMD EPYC, Intel Xeon).", "r²SCAN optical spectrum in VASP, 4 runs (100 to 102 atoms): 614 to 1,346 s each on 16 vCPUs (AMD EPYC, Intel Xeon)."]}